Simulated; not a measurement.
{"material": "amorphous C₅₄H₄₆ at 2.159 g/cm³", "family": "covalent amorphous films", "design": {"base": "C", "second": "H", "second_percent": 46, "third": null, "third_percent": 0, "fourth": null, "fourth_percent": 0, "packing": 92}, "nominal_atomic_percent": {"C": 54.0, "H": 46.0}, "method": "One cell of this glass, which learned potentials quenched from the melt and DFT then relaxed. One cell's values scatter about the glass's. Springs hindered gas molecules from forming while it was hot, and where there is Si they also hinder any O from bonding to C or H. The density is an input. So fast a quench leaves far more dangling bonds than a real film has, and the composition may really crystallise or unmix. VASP then calculated the cells in r²SCAN+rVV10 at one k-point, without spin. A cell counts as relaxed if no force is over 0.15 eV/Å. A learned potential proposes how the ions follow a strain or a field, and directions in which it slides are pinned. That can leave one cell's modulus a fifth too high. The moduli are Voigt's averages, an upper bound. Neighbours are counted within 0.4 Å of the sum of their covalent radii but not across four-membered rings, and their means are over the atoms other than hydrogen. The mean bond length averages each kind of bond's median, and leaves out bonds to hydrogen. The formation energy is from the elements' crystals and molecules, whose runs had their own cutoff and k-meshes, with no correction. The electrons' responses are plain r²SCAN's. The spectrum is of independent electrons on a finer mesh, with the empty bands raised by HSE06's shift. The index is at 633 nm, from ε∞ in a finite field, with that spectrum's dispersion. A defect's absorption can pull a cell's index below √ε∞.", "check_against_measurements": {"summary": "Against measurements on deposited films, at their measured densities, this method's mean error, and its root-mean-square error in a change, were: Young's modulus 15% high and 31% (9 cases, and 4 with no value); index 31% high and 76% (10 cases, and 7 with no value); dielectric constant κ 4% low and 23% (13 cases, and 1 with no value). Over amorphous materials of all sorts, they were 1% high and 2% for 50 bond lengths, and 1% high and 13% for 53 coordination numbers. The index did no better than predicting no change. No formation energy or thermal conductivity was compared.", "properties": {"Young's modulus": {"bar": "missed, with an error in a change of 31%, against a bar of 22% and 143% for predicting no change", "least_change_taken_as_resolved": "37%"}, "dielectric constant κ": {"bar": "missed, with an error in a change of 23%, against a bar of 15% and 40% for predicting no change", "least_change_taken_as_resolved": "27%"}, "mean bond length": {"bar": "missed, with an error in a change of 2.7% among films, against a bar of 2% and 22% for predicting no change", "least_change_taken_as_resolved": "4%"}, "mean coordination number": {"bar": "missed, with an error in a change of 13% (15% among films), against a bar of 10% and 69% for predicting no change", "least_change_taken_as_resolved": "17%"}}, "failed": {"refractive index": "an error in a change of 76%, against a bar of 3.5% and 18% for predicting no change"}}, "atoms_in_the_cell": {"C": 80, "H": 68}, "density_g_per_cm3": 2.159, "youngs_modulus_gpa": 204.271, "mean_coordination": 3.575, "mean_bond_length_angstrom": 1.48, "formation_energy_ev_per_atom": 0.156, "pressure_gpa": 25.529, "bulk_modulus_gpa": 187.534, "shear_modulus_gpa": 77.466, "failures": [], "structure_from_the_learned_potential": {"cubic_cell_side_angstrom": 9.251, "positions_angstrom": {"C": [[6.009, 1.904, 5.569], [1.628, 8.423, 6.293], [0.489, 1.854, 8.861], [2.486, 6.711, 0.574], [3.382, 1.397, 3.067], [8.512, 6.437, 7.792], [1.919, 2.307, 6.381], [1.909, 6.39, 2.909], [0.691, 3.888, 1.041], [2.741, 6.782, 7.514], [8.045, 0.4, 2.794], [7.742, 3.577, 5.79], [1.204, 3.136, 9.163], [7.175, 4.081, 4.524], [2.165, 7.316, 8.643], [8.96, 1.349, 2.019], [2.655, 1.319, 0.781], [1.817, 8.552, 3.988], [1.515, 1.361, 5.281], [0.131, 5.191, 6.008], [5.301, 8.528, 8.341], [5.85, 6.608, 5.482], [1.205, 8.348, 8.612], [6.039, 4.453, 7.454], [4.391, 5.568, 8.751], [2.348, 1.591, 2.117], [1.006, 1.331, 2.794], [3.615, 4.839, 1.754], [9.157, 0.887, 0.577], [1.863, 7.136, 1.681], [3.704, 5.453, 5.113], [0.419, 6.207, 3.299], [7.665, 6.907, 8.829], [4.16, 0.14, 8.555], [4.983, 4.816, 2.301], [7.11, 7.241, 4.967], [7.849, 1.717, 7.263], [8.322, 5.393, 7.016], [7.004, 9.029, 1.948], [5.216, 6.013, 3.163], [5.327, 3.609, 3.069], [3.552, 0.683, 7.377], [6.785, 5.839, 0.173], [0.949, 2.005, 4.148], [4.075, 2.912, 7.844], [2.843, 1.974, 7.574], [8.639, 6.135, 2.238], [9.055, 2.121, 7.633], [5.721, 5.288, 8.554], [7.424, 2.137, 5.929], [5.16, 5.563, 4.594], [4.285, 0.425, 2.924], [6.388, 2.902, 2.276], [7.295, 4.428, 6.906], [4.804, 3.798, 6.808], [5.13, 3.109, 5.524], [2.885, 4.563, 4.227], [5.69, 4.088, 4.487], [1.164, 3.961, 7.954], [3.927, 4.959, 6.489], [0.01, 3.733, 5.684], [2.578, 5.046, 2.844], [7.58, 8.399, 5.782], [1.294, 9.111, 2.863], [1.177, 8.354, 1.702], [0.72, 8.899, 0.536], [3.726, 5.962, 0.739], [3.632, 5.696, 7.571], [2.933, 6.732, 5.118], [5.975, 2.558, 0.888], [3.718, 0.419, 0.544], [4.193, 8.907, 1.697], [0.672, 3.037, 6.856], [1.676, 0.009, 5.186], [0.384, 3.203, 4.339], [4.807, 9.024, 4.111], [2.035, 1.95, 8.895], [2.351, 7.255, 4.004], [0.902, 8.827, 7.367], [2.464, 7.303, 6.295]], "H": [[2.453, 3.085, 5.843], [3.242, 3.557, 4.158], [6.788, 2.112, 0.322], [8.168, 0.664, 0.182], [0.805, 3.425, 1.994], [3.401, 8.188, 1.932], [6.328, 0.503, 1.534], [7.091, 7.73, 8.451], [5.104, 7.381, 5.644], [1.112, 5.471, 6.361], [4.344, 0.176, 5.0], [8.004, 7.003, 2.269], [5.397, 8.205, 7.312], [8.063, 1.623, 5.207], [5.049, 8.308, 1.465], [8.295, 7.343, 0.336], [6.707, 2.028, 2.807], [1.807, 4.356, 2.603], [4.487, 6.787, 2.977], [0.502, 4.771, 8.174], [6.042, 6.237, 6.47], [4.841, 2.247, 8.213], [8.877, 4.006, 0.839], [3.207, 1.734, 4.072], [5.696, 3.439, 0.338], [0.164, 7.009, 3.977], [6.809, 9.144, 5.851], [4.184, 2.723, 5.169], [7.825, 8.112, 6.789], [7.014, 7.572, 3.946], [5.62, 1.148, 6.228], [2.924, 9.167, 6.999], [1.12, 4.876, 1.022], [5.283, 7.647, 8.963], [6.352, 6.287, 1.055], [6.431, 8.318, 2.515], [8.631, 8.861, 3.245], [6.19, 6.43, 2.951], [5.122, 1.897, 0.875], [8.516, 2.324, 1.995], [5.652, 4.84, 1.471], [7.45, 8.489, 1.133], [0.004, 3.729, 3.489], [9.188, 5.863, 5.212], [5.972, 1.501, 4.572], [4.484, 2.936, 3.095], [5.874, 9.023, 4.232], [8.007, 5.265, 2.369], [6.195, 9.098, 8.608], [7.619, 0.918, 3.646], [8.466, 8.862, 5.358], [4.27, 0.805, 6.588], [3.821, 3.539, 8.686], [7.531, 3.369, 3.807], [0.426, 5.299, 3.85], [3.39, 3.897, 1.249], [7.88, 6.502, 4.949], [0.161, 6.96, 7.578], [0.161, 0.313, 7.195], [7.232, 1.064, 7.854], [2.126, 4.384, 7.714], [7.24, 3.572, 2.169], [7.432, 5.022, 0.484], [7.574, 5.038, 4.235], [9.068, 6.078, 1.255], [1.932, 4.492, 4.726], [4.5, 7.999, 4.048], [4.385, 6.683, 1.218]]}}, "structure_relaxed_by_dft": {"cubic_cell_side_angstrom": 9.251, "positions_angstrom": {"C": [[6.022, 1.911, 5.551], [1.639, 8.416, 6.272], [0.504, 1.82, 8.868], [2.434, 6.674, 0.555], [3.401, 1.384, 3.114], [8.434, 6.536, 7.694], [1.946, 2.309, 6.394], [1.866, 6.346, 2.895], [0.635, 3.888, 1.044], [2.722, 6.759, 7.491], [8.032, 0.405, 2.801], [7.759, 3.576, 5.809], [1.172, 3.114, 9.18], [7.185, 4.091, 4.547], [2.118, 7.28, 8.616], [8.959, 1.335, 2.012], [2.713, 1.369, 0.815], [1.77, 8.523, 3.967], [1.552, 1.353, 5.284], [0.181, 5.186, 6.038], [5.252, 8.45, 8.29], [5.846, 6.622, 5.487], [1.163, 8.311, 8.582], [6.049, 4.481, 7.454], [4.373, 5.565, 8.749], [2.378, 1.616, 2.129], [1.021, 1.322, 2.778], [3.615, 4.826, 1.742], [9.143, 0.863, 0.572], [1.788, 7.078, 1.655], [3.7, 5.44, 5.093], [0.386, 6.141, 3.304], [7.686, 6.97, 8.824], [4.216, 0.162, 8.597], [4.987, 4.831, 2.291], [7.124, 7.234, 4.981], [7.854, 1.709, 7.277], [8.344, 5.402, 7.036], [6.99, 9.031, 1.95], [5.197, 6.031, 3.156], [5.353, 3.624, 3.059], [3.594, 0.694, 7.405], [6.765, 5.934, 0.164], [0.969, 1.994, 4.142], [4.108, 2.913, 7.858], [2.867, 1.975, 7.599], [8.576, 6.128, 2.265], [9.071, 2.092, 7.636], [5.708, 5.355, 8.545], [7.433, 2.138, 5.937], [5.159, 5.571, 4.59], [4.284, 0.409, 2.986], [6.437, 2.943, 2.275], [7.319, 4.42, 6.948], [4.829, 3.798, 6.815], [5.144, 3.113, 5.523], [2.882, 4.543, 4.21], [5.699, 4.101, 4.487], [1.154, 3.954, 7.981], [3.912, 4.939, 6.474], [0.024, 3.729, 5.695], [2.565, 5.011, 2.826], [7.556, 8.439, 5.751], [1.25, 9.072, 2.849], [1.121, 8.311, 1.677], [0.664, 8.851, 0.509], [3.69, 5.954, 0.731], [3.609, 5.663, 7.547], [2.93, 6.724, 5.091], [6.043, 2.603, 0.879], [3.802, 0.468, 0.583], [4.192, 8.9, 1.74], [0.689, 3.026, 6.868], [1.695, 0.007, 5.17], [0.377, 3.174, 4.347], [4.858, 9.005, 4.145], [2.042, 1.938, 8.912], [2.328, 7.222, 3.982], [0.901, 8.826, 7.334], [2.477, 7.308, 6.276]], "H": [[2.485, 3.093, 5.863], [3.244, 3.538, 4.142], [6.848, 2.11, 0.338], [8.142, 0.668, 0.182], [0.715, 3.438, 2.011], [3.375, 8.208, 1.931], [6.309, 0.506, 1.533], [7.223, 7.92, 8.611], [5.112, 7.407, 5.648], [1.155, 5.412, 6.442], [4.423, 0.123, 5.064], [8.036, 7.063, 2.254], [4.956, 7.762, 7.503], [8.068, 1.619, 5.217], [5.041, 8.285, 1.529], [8.423, 7.238, 0.326], [6.744, 2.057, 2.803], [1.811, 4.3, 2.584], [4.441, 6.784, 2.972], [0.498, 4.776, 8.19], [6.038, 6.252, 6.48], [4.88, 2.246, 8.224], [8.824, 4.0, 0.807], [3.255, 1.787, 4.097], [5.809, 3.491, 0.311], [0.139, 6.925, 4.009], [6.8, 9.2, 5.698], [4.192, 2.729, 5.176], [7.697, 8.219, 6.796], [7.063, 7.507, 3.936], [5.626, 1.142, 6.191], [3.007, 9.138, 7.053], [1.078, 4.872, 1.025], [5.555, 7.881, 9.149], [6.325, 6.395, 1.041], [6.424, 8.318, 2.526], [8.598, 8.86, 3.277], [6.155, 6.487, 2.938], [5.169, 1.966, 0.866], [8.508, 2.31, 1.974], [5.647, 4.869, 1.452], [7.436, 8.492, 1.132], [9.162, 3.634, 3.499], [0.049, 5.886, 5.253], [5.995, 1.535, 4.538], [4.529, 2.926, 3.075], [5.931, 9.018, 4.2], [7.859, 5.335, 2.45], [6.099, 9.002, 7.877], [7.603, 0.943, 3.644], [8.488, 8.846, 5.368], [4.321, 0.835, 6.624], [3.867, 3.547, 8.703], [7.54, 3.376, 3.835], [0.392, 5.209, 3.821], [3.413, 3.878, 1.236], [7.899, 6.5, 5.044], [9.223, 7.163, 7.352], [0.151, 0.305, 7.149], [7.235, 1.06, 7.88], [2.137, 4.35, 7.782], [7.294, 3.614, 2.194], [7.395, 5.112, 0.505], [7.602, 5.044, 4.262], [8.985, 5.979, 1.285], [1.93, 4.469, 4.711], [4.562, 7.979, 4.065], [4.317, 6.705, 1.207]]}}, "run_times": ["melt and quenches on learned NEPs in LAMMPS, and an anneal on PET-MAD-S 1.6, 6 runs (147 to 148 atoms): 5,894 to 9,495 s each on 4 vCPUs (AMD EPYC, Intel Xeon).", "r²SCAN+rVV10 relaxation in VASP, 6 runs (147 to 148 atoms): 418 to 875 s each on 16 vCPUs (AMD EPYC, Intel Xeon).", "r²SCAN response to a field in VASP (148 atoms): 528 s on 16 vCPUs (Intel Xeon).", "r²SCAN+rVV10 force constants in VASP (148 atoms): 460 s on 16 vCPUs (AMD EPYC).", "r²SCAN+rVV10 elastic constants in VASP, 6 runs (147 to 148 atoms): 495 to 913 s each on 16 vCPUs (AMD EPYC, Intel Xeon).", "HSE06 levels in VASP, 4 runs (147 to 148 atoms): 58 to 386 s each on 16 vCPUs (AMD EPYC).", "r²SCAN optical spectrum in VASP, 4 runs (147 to 148 atoms): 397 to 686 s each on 16 vCPUs (AMD EPYC, Intel Xeon).", "r²SCAN response to a field in VASP, with no result, 3 runs: 86 to 2,700 s each on 16 vCPUs (AMD EPYC, Intel Xeon)."]}